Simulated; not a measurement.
{"formula": "TaNbMn2", "space_group": "Fm-3m", "property": "plasma frequency and Fermi velocity", "method": {"name": "r²SCAN", "program": "The DFT code and BoltzTraP2 26.3.1", "known_error": "In our tests on 28 metals, its plasma frequencies missed the measured ones by 13% in the median and were mostly too high, most of all in the magnets Fe and FeSn, at 1.7 and 2.6 times the measured."}, "notes": ["BoltzTraP2 interpolated the bands from 5216 irreducible k-points. The sums over the Fermi surface are at 300 K, without spin–orbit coupling. The plasma frequency is Drude's, unscreened. All electrons are taken to have one mean free path λ, which isn't calculated. Correlations that make electrons heavier are left out."], "structure": {"cell": {"a": 6.096}, "sites": [["Ta", "4a", 0, 0, 0], ["Nb", "4b", 0.5, 0.5, 0.5], ["Mn", "8c", 0.25, 0.25, 0.25]], "relaxed_in": "r²SCAN", "starting_structure": "a calculated one from the Alexandria database"}, "values": {"plasma_frequency_eV": 4.9, "rms_fermi_velocity_1e5_m_per_s": 7.21, "resistivity_times_mean_free_path_1e-16_ohm_m2": 15.1}, "ground_state": {"method": "r²SCAN", "program": "dft", "energy_above_hull_meV_per_atom": 33, "magnetic_order": "none"}, "notes_on_the_results": {"notes": ["On their own k-mesh, these sums have 0.25 states per eV and atom at the Fermi level."]}, "run_times": {"this_property": ["r²SCAN single point with band energies, 9 runs (4 atoms, 9×9×9 k-mesh): from 6 s (bands at 56 k-points) to 12 s (bands at 752 k-points) on 4 vCPUs (AMD EPYC), summing to 77 s.", "r²SCAN single point with band energies, 3 runs (4 atoms, 9×9×9 k-mesh): from 9 s (bands at 1,903 k-points) to 11 s (bands at 2,608 k-points) on 16 vCPUs (AMD EPYC), summing to 31 s.", "BoltzTraP2, band interpolation and Boltzmann transport, 5 runs (4 atoms, 4 bands): from 8 s (56 irreducible k-points) to 51 s (1,903 irreducible k-points) on 4 vCPUs (AMD EPYC), summing to 90 s.", "BoltzTraP2, band interpolation and Boltzmann transport (4 atoms, 4 bands, 5,216 irreducible k-points): 4.5 min on 32 vCPUs (AMD EPYC).", "Together these used 2.8 vCPU-hours."]}}